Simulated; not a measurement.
{"formula": "KSn2P2", "space_group": "R-3m", "property": "plasma frequency and Fermi velocity", "method": {"name": "r²SCAN+rVV10", "program": "The DFT code and BoltzTraP2 26.3.1", "known_error": "In our tests on 28 metals, its plasma frequencies missed the measured ones by 13% in the median and were mostly too high, most of all in the magnets Fe and FeSn, at 1.7 and 2.6 times the measured."}, "notes": ["BoltzTraP2 interpolated the bands from 198 irreducible k-points. The sums over the Fermi surface are at 300 K, without spin–orbit coupling. The plasma frequency is Drude's, unscreened. All electrons are taken to have one mean free path λ, which isn't calculated. Correlations that make electrons heavier are left out."], "structure": {"cell": {"a": 3.94, "c": 29.001}, "sites": [["K", "3a", 0, 0, 0], ["Sn", "6c", 0, 0, 0.2095], ["P", "6c", 0, 0, 0.4138]], "relaxed_in": "r²SCAN+rVV10", "starting_structure": "a calculated one, made by putting other elements into a structure from the Materials Project or the Crystallography Open Database and relaxing it with the learned potential PET-OMat"}, "values": {"plasma_frequency_eV": 2.23, "rms_fermi_velocity_1e5_m_per_s": 4.11, "resistivity_times_mean_free_path_1e-16_ohm_m2": 44.2, "lowest_plasma_frequency_eV": 1.15, "highest_plasma_frequency_eV": 2.6, "resistivity_times_mean_free_path_along_best_axis_1e-16_ohm_m2": 33.6, "resistivity_times_mean_free_path_along_worst_axis_1e-16_ohm_m2": 122}, "ground_state": {"method": "r²SCAN+rVV10", "program": "dft", "energy_above_hull_meV_per_atom": 0, "magnetic_order": "none"}, "notes_on_the_results": {"notes": ["The plasma frequency is 2.60 eV in the ab plane and 1.15 along c, with a root mean square of 2.23. On their own k-mesh, these sums have 0.29 states per eV and atom at the Fermi level.", "The resistivity times λ is 33.6 × 10⁻¹⁶ Ω m² in the ab plane and 122 along c, with a harmonic mean of 44.2."]}, "run_times": {"this_property": ["r²SCAN+rVV10 single point with band energies (5 atoms, 432 k-points, bands at 80 k-points): 10 s on 4 vCPUs (Intel Xeon).", "r²SCAN+rVV10 single point with band energies, 2 runs (5 atoms, 432 k-points): 5 s (bands at 198 k-points) and 9 s (bands at 320 k-points) on 16 vCPUs (Intel Xeon).", "BoltzTraP2, band interpolation and Boltzmann transport, 2 runs (5 atoms, 2 bands): 2 s (80 irreducible k-points) and 3 s (198 irreducible k-points) on 4 vCPUs (Intel Xeon).", "Together these used 4.7 vCPU-minutes."]}}